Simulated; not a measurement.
{"formula": "Sc3RhC4", "space_group": "C2/m", "property": "electric field gradients and quadrupole couplings", "method": {"name": "r²SCAN", "program": "dft", "known_error": "In our tests on 74 crystals, 83 quadrupole couplings of various elements lay typically 10% from the measured ones, and within 25% four times in five, though small ones can be far off."}, "notes": ["The gradients are for atoms at rest. Vzz is the tensor's principal value of largest size. A coupling is the size of eQVzz/h, for the isotope's tabulated quadrupole moment Q (Stone, IAEA, INDC(NDS)-0833, 2021). A site's number counts its element's sites in the structure's order."], "caution": "Some of these results are doubtful; see the notes after them.", "structure": {"cell": {"a": 5.606, "b": 12.251, "c": 5.605, "beta": 105.58}, "sites": [["Sc", "4g", 0, 0.1886, 0], ["Sc", "4h", 0, 0.3103, 0.5], ["Sc", "4i", 0.2398, 0, 0.7604], ["Rh", "4i", 0.2706, 0, 0.2708], ["C", "8j", 0.0784, 0.1287, 0.4179], ["C", "8j", 0.0816, 0.3708, 0.9216]], "relaxed_in": "r²SCAN", "starting_structure": "a measured one from the Crystallography Open Database"}, "values": {"sites": {"Sc1": {"Vzz_1e21_V_per_m2": 1.94, "asymmetry": 0.27, "Vzz_axis": "at 89° to its shortest bond (to C)", "isotope": "45Sc", "quadrupole_coupling_size_MHz": 10.3, "highest_NQR_line_MHz": 2.19}, "Sc2": {"Vzz_1e21_V_per_m2": -3.32, "asymmetry": 0.53, "Vzz_axis": "along b", "isotope": "45Sc", "quadrupole_coupling_size_MHz": 17.7, "highest_NQR_line_MHz": 3.68}, "Sc3": {"Vzz_1e21_V_per_m2": -2.83, "asymmetry": 0.62, "Vzz_axis": "at 74° to its shortest bond (to C)", "isotope": "45Sc", "quadrupole_coupling_size_MHz": 15.0, "highest_NQR_line_MHz": 3.09}, "Rh": {"Vzz_1e21_V_per_m2": 1.84, "asymmetry": 0.13}, "C1": {"Vzz_1e21_V_per_m2": 1.79, "asymmetry": 0.82}, "C2": {"Vzz_1e21_V_per_m2": 1.82, "asymmetry": 0.85}}}, "ground_state": {"method": "r²SCAN", "program": "dft", "energy_above_hull_meV_per_atom": 0, "magnetic_order": "none"}, "notes_on_the_results": {"notes": ["At Rh, C1 and C2, a coarser mesh of k-points may change the gradient by up to a quarter, or by 0.04 × 10²¹ V/m² where it is small.", "Where the asymmetry is near 1, Vzz's sign and axis say little."]}, "run_times": {"this_property": ["r²SCAN single point with electric field gradients, 2 runs (16 atoms): 10 s (480 k-points) and 16 s (1,080 k-points) on 16 vCPUs (AMD EPYC)."]}}